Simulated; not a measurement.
{"formula": "MgF2", "space_group": "P4_2/mnm", "property": "point defect", "of": {"defect": "Al on Mg's site"}, "method": {"name": "HSE06 supercell at one k-point, with the atoms held where r²SCAN left them after a search in PBEsol, and corrected for its size", "program": "VASP 6.6.1, with our DFT code for the band gap and the permittivities, and pydefect 0.10.1 for the correction", "known_error": "Twenty donors' levels were 0.13 eV from measured ones on average, but the eight deeper than 0.1 eV were 0.3 off and the worst 1.2."}, "notes": ["Charges from +1 to −1 were calculated, in a supercell of 78 atoms whose images lie 9.7 Å apart. There, at one mean-value k-point, away from Γ, VASP relaxed eleven defect structures with PBEsol, and then, with r²SCAN, the best at each charge that the defect held. A relaxation stops, often at its first step in the second functional, once it is predicted to gain under 4 meV more in the first or 8 meV in the second, and that gain is counted. One that runs out of steps may have up to 50 meV left. The size correction (after Kumagai and Oba) uses a static permittivity of 4.6 to 5.4 by axis.", "Only the nearest neighbours are listed, so longer bonds may be left out.", "The remaining notes are on the crystal's structure and ground state.", "The gap of a halide in r²SCAN is typically 25 to 35% too narrow, by our tests."], "caution": "Some of these results are doubtful; see the notes after them.", "structure": {"cell": {"a": 4.622, "c": 3.046}, "sites": [["Mg", "2a", 0, 0, 0], ["F", "4f", 0.303, 0.303, 0]], "relaxed_in": "r²SCAN", "starting_structure": "a calculated one from the Materials Project"}, "values": {"host_band_gap_eV": 9.47, "stable_charges": [1, 0], "further_charges_may_be_stable": true, "transition_levels": [{"charges": "+1/0", "above_valence_band_eV": null, "below_conduction_band_eV": null}]}, "ground_state": {"method": "r²SCAN", "program": "our DFT code", "energy_above_hull_meV_per_atom": 0, "magnetic_order": "none"}, "notes_on_the_results": {"notes": ["VASP then ran HSE06 on two of the defect's structures and on the perfect cell, with the atoms held. Those are the states that were stable in r²SCAN or might become so, and the hybrid hasn't tested any other charge. The valence-band top is the perfect cell's highest level, moved by r²SCAN's step from its k-point to the true top, and the gap of 9.5 eV is HSE06's by our DFT code.", "As the Fermi level rises through the gap, the defect's charge goes from +1 to 0. (+1/0) isn't settled: at a charge of 0, the study in r²SCAN, with self-interaction taken out, traps its electron, and the hybrid binds it less than that study does, and by under 0.6 eV if at all, on a structure from that study. It isn't known whether the defect can turn negative.", "Counting from the valence-band top, the study from r²SCAN's energies, in the same gap, has (+1/0) at 8.45 eV. That study's energy at a charge of 0 isn't plain r²SCAN's, whose self-interaction tends to spread a carrier. The trapped electron's energy is taken from its orbital, as calculated in the same structure without that carrier. Not all of that study's levels are settled.", "At a charge of +1, it has 6 F at 1.84 Å, where Mg had 6 F at 1.99 Å.", "With self-interaction taken out, the study in r²SCAN traps an electron 1.02 eV from the conduction-band bottom, at a charge of 0. Methods can differ by half an eV or more on such a carrier, even on one structure.", "These further numbers aren't settled. A state at a charge of 0 isn't counted, since a carrier is bound less than in r²SCAN with its self-interaction taken out. If it is counted, then by HSE06's own states, at +1 and 0, (+1/0) lies 0.17 eV inside the conduction band.", "No starting structure put a second electron into the first one's distortion, so a state with two may lie lower than any here, which would deepen its level or add one.", "HSE06 often makes so wide a gap too narrow, by a few tenths of an eV or, in the widest, by over 2 eV, so levels may lie further from one edge or both than is given, and one just inside the true gap may be missed.", "The remaining notes are on the crystal's structure and ground state.", "The crystal's relaxation began in space group Pnnm with 6 atoms in the primitive cell, and ended within 0.03 Å of the higher symmetry of space group P4_2/mnm."]}, "run_times": {"this_property": ["Our DFT code, r²SCAN single point (6 atoms, 128 k-points): 4 s on 4 vCPUs (AMD EPYC).", "Our DFT code, HSE06 single point with band energies (6 atoms, 108 k-points, bands at 2 k-points): 10 s on 16 vCPUs (AMD EPYC).", "Our DFT code, r²SCAN single point with band energies (6 atoms, 490 k-points, bands at 4 k-points): 8 s on 4 vCPUs (AMD EPYC).", "Our DFT code, r²SCAN DFPT Γ-point phonons, permittivity and Born charges with their ground state (6 atoms, 128 k-points, further k-points of its own for the field's response): 13 s on 4 vCPUs (AMD EPYC).", "pydefect, finite-size charge corrections, 15 runs: 2 to 3 s each on 4 vCPUs (AMD EPYC), summing to 36 s.", "Its runs, timed or not, include those on the perfect crystal, and the semilocal search for the defect's structures."]}}